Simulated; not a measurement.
{"formula": "Pt5ZnAs", "space_group": "P4/mmm", "property": "phonon-limited electrical resistivity", "method": {"name": "Harmonic phonons and their coupling to the electrons by linear response in r²SCAN, without spin–orbit coupling, and then the Boltzmann equation, whose result our own script scales to the converged plasma energy", "program": "dft", "known_error": "In our tests it gave 0.35 to 1.6 times the measured resistivities of 37 compounds, and typically 0.85 times."}, "notes": ["The mesh of phonons stands for a supercell 14 Å wide. The electrons' smearing of 0.4 eV, with which the phonons were calculated, can hide a weak charge-density wave. For the sums over the Fermi surface, the phonons and their coupling were interpolated onto a much denser mesh.", "The resistivity that is given without an axis is the inverse of the conductivity's mean over directions, the mean free path is a mean too, and the plasma energy a root mean square.", "Spin–orbit coupling is left out, which may matter with Pt.", "In our tests on 20 superconductors, λ in r²SCAN was typically 1.5 times the value inferred from experiment."], "caution": "Some of these results are doubtful; see the notes after them.", "structure": {"cell": {"a": 3.922, "c": 7.13}, "sites": [["Pt", "1a", 0, 0, 0], ["Pt", "4i", 0, 0.5, 0.2761], ["Zn", "1c", 0.5, 0.5, 0], ["As", "1b", 0, 0, 0.5]], "relaxed_in": "r²SCAN", "starting_structure": "a calculated one from the Materials Project"}, "values": {"resistivity_300K_microohm_cm": 25, "resistivity_by_axis_300K_microohm_cm": {"a": 25, "c": 24}, "resistivity_rise_300K_percent_per_K": 0.34, "resistivity_77K_microohm_cm": 5.3, "resistivity_of_8nm_wire_along_best_of_three_axes_300K_microohm_cm": 42, "current_weighted_mean_free_path_300K_nm": 7.3, "drude_lifetime_300K_fs": 10, "electronic_thermal_conductivity_by_wiedemann_franz_300K_W_per_m_K": 29, "plasma_energy_eV": 4.4, "plasma_energy_by_axis_eV": {"a": 4.3, "c": 4.5}, "root_mean_square_fermi_speed_1e6_m_per_s": 0.5, "states_of_both_spins_at_fermi_level_per_eV_per_atom": 0.45, "electron_phonon_coupling_lambda": 0.39, "transport_electron_phonon_coupling": 0.41, "phonon_energy_below_which_half_of_the_transport_coupling_lies_meV": 9.2, "phonon_energy_below_which_half_of_the_resistivity_at_77K_lies_meV": 7.9}, "ground_state": {"method": "r²SCAN", "program": "dft", "energy_above_hull_meV_per_atom": 0, "magnetic_order": "none"}, "notes_on_the_results": {"notes": ["A separate calculation in PBEsol, with spin–orbit coupling, found an imaginary harmonic phonon, of 1.8i meV. That instability is slight enough to be an error of the meshes or the functional, but it makes these values less sure.", "In μΩ cm, the resistivity is 1207 times the transport coupling, λ_tr, over the square of the plasma energy in eV, times 0.98 for how fully 300 K excites the phonons, and times 0.99 for the rest: the current favours the states that scatter least, and the bands change within kT of the Fermi level. The rise with temperature and the value at 77 K are by Ziman's formula, which at 77 K lay 10 to 80% above the full Boltzmann equation in our tests.", "The wire is a square one along c, the best of three directions at right angles, whose walls scatter every electron diffusely. Wires in other directions may differ: in our two tests on cubic metals, they gave up to 7% more in NiAl, and about twice as much in ReO₃.", "The mean free path isn't scaled to the converged plasma energy, and its convergence with the mesh for the Fermi surface wasn't checked. With an eighth of the points on the mesh for the Fermi surface, the resistivity comes out within 1%, and the wire's differs by under 1%. The full mesh's density of states is within 3% of the converged one. There were 2 runs, in which the phonons' mesh, the k-points and the Fermi surface's mesh stood for supercells of the following widths. At 12, 35 and 94 Å, some phonons came out imaginary between the calculated wavevectors. The run at 14, 28 and 110 Å gave this result. Since another run had very soft or imaginary phonons, the crystal may be nearly unstable, and the result is rougher than usual. At q = (0.5, 0, 0), q = (0.5, 0, 0.5) and q = (0.5, 0.5, 0) in the reciprocal axes of the cell that is given, where a distortion would double the primitive cell, the phonons are merely interpolated, so an instability there could be missed."]}, "run_times": {"this_property": ["r²SCAN single point, 2 runs (7 atoms): 7 s (96 k-points) and 16 s (810 k-points) on 4 vCPUs (AMD EPYC).", "r²SCAN relaxation (7 atoms, 384 k-points, 4 steps): 14 s on 4 vCPUs (AMD EPYC).", "r²SCAN DFPT electron–phonon coupling with its ground state, Boltzmann resistivity and Eliashberg equations, completed despite an imaginary phonon (7 atoms, 486 k-points, 18-point q-mesh, 9,216-point fine k- and q-mesh): 6.1 min on 60 vCPUs (Intel Xeon).", "r²SCAN DFPT electron–phonon coupling with its ground state, Boltzmann resistivity and Eliashberg equations (7 atoms, 144 k-points, 18-point q-mesh, 9,216-point fine k- and q-mesh): 10 min on 60 vCPUs (Intel Xeon).", "Together these used 16 vCPU-hours."]}}